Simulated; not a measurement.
{"formula": "PuRh2Si2", "space_group": "I4/mmm", "property": "a calculation that gave no result", "of": {"calculation": "a slab", "settings": {"faces": 3, "most_electrons": 2100, "hybrid_electrons": 1200, "states": true, "thickness": 12, "hybrid": false}, "face": "(1 0 1)", "cut": "2 of 2"}, "method": {"name": "a slab, for the crystal as relaxed in r²SCAN", "program": "dft"}, "notes": ["The remaining notes are on the crystal's structure and ground state.", "A partly filled 5f shell has several states in r²SCAN, and a calculation can end in one that is up to 0.1 eV per atom above the lowest, with another gap and another ranking of the magnetic orders. In our tests, r²SCAN's volumes for metals with moments on plutonium ran from 6% too small to 10% too large.", "The ground state's moments on plutonium are the spins alone, without the orbital moments that spin–orbit coupling brings. The real moments on plutonium, and their order, may be quite different, and in many such metals they vanish.", "DFT can miss strong correlation in the 5f bands of plutonium, so the real states at the Fermi level may be quite different.", "r²SCAN can give a metal moments that are too large, or that the real one lacks, and can choose the wrong order."], "structure": {"cell": {"a": 4.041, "c": 10.152}, "sites": [["Pu", "2a", 0, 0, 0], ["Rh", "4d", 0, 0.5, 0.25], ["Si", "4e", 0, 0, 0.3762]], "relaxed_in": "r²SCAN", "starting_structure": "a calculated one from the Materials Project"}, "ground_state": {"method": "r²SCAN", "program": "dft", "energy_above_hull_meV_per_atom": 0, "magnetic_order": "antiferromagnetic"}, "notes_on_the_results": {"notes": ["The slab of (1 0 1) gave no values. A run needed more time or memory than it was given."]}, "run_times": {"this_calculation": ["The learned potential PET-OMat, first guess at the structure, which DFT may not use (10 atoms): 8 s on 4 vCPUs (AMD EPYC).", "The learned potential PET-OMat, screening and relaxations of candidate slabs, 3 runs (at most 96 atoms): from 49 s (1 face) to 3.2 min (13 faces) on 16 vCPUs (AMD EPYC), summing to 4.8 min.", "r²SCAN relaxation in a fixed cell, 3 runs (spin-polarised, cell with vacuum): from 76 s (10 atoms, 81 k-points, 4 steps) to 30 min (30 atoms, 36 k-points, 6 steps) on 16 vCPUs (AMD EPYC), summing to 48 min.", "r²SCAN single point (10 atoms, 196 k-points, spin-polarised, cell with vacuum): 4.1 min on 4 vCPUs (AMD EPYC).", "r²SCAN single point, 3 runs (10 atoms, spin-polarised): from 43 s (1,372 k-points) to 2.0 min (1,400 k-points) on 16 vCPUs (AMD EPYC), summing to 3.8 min.", "r²SCAN single point, 2 runs (spin-polarised, cell with vacuum): 33 min (30 atoms, 70 k-points) and 37 min (40 atoms, 56 k-points) on 32 vCPUs.", "r²SCAN single point, with its SCF unconverged, 2 runs (spin-polarised, cell with vacuum): 19 min (30 atoms, 70 k-points) and 28 min (40 atoms, 56 k-points) on 16 vCPUs (AMD EPYC).", "r²SCAN relaxation in a fixed cell, with its SCF unconverged, 2 runs (60 atoms, 18 k-points, spin-polarised, cell with vacuum): 67 min to 2.3 h each on 16 vCPUs (AMD EPYC).", "r²SCAN relaxation in a fixed cell, out of memory (60 atoms, 18 k-points, spin-polarised, cell with vacuum): 7 s on 32 vCPUs (AMD EPYC).", "Together these used 120 vCPU-hours."]}}